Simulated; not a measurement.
{"formula": "Ca2Sb2O7", "space_group": "Imma", "property": "point defect", "of": {"defect": "O vacancy", "site": ["O", "8h", 0, 0.0938, 0.2713]}, "method": {"name": "DD-RSH-CAM supercell at one k-point, with the atoms held where r²SCAN left them after a search in PBEsol, and corrected for its size", "program": "Our DFT code for the hybrid's energies, with VASP 6.6.1 for the search and the defect's orbitals, our DFT code for the band gap and the permittivities, and pydefect 0.10.1 for the correction", "known_error": "Seven anion vacancies' levels were 0.2 eV from measured ones on average. Those checks against measurement, and any on this hybrid's levels in the notes, took its energies from VASP, and weren't repeated with our DFT code's, which are used here."}, "notes": ["Charges from +2 to 0 were calculated, in a supercell of 88 atoms whose images lie 10.5 Å apart. There, at one mean-value k-point, away from Γ, VASP relaxed nine defect structures with PBEsol, and then, with r²SCAN, the best at each charge that the defect held. A relaxation stops, often at its first step in the second functional, once it is predicted to gain under 4 meV more in the first or 8 meV in the second, and that gain is counted. One that runs out of steps may have up to 50 meV left. The size correction (after Kumagai and Oba) uses a static permittivity of 12 to 21 by axis. Of three sites it is on the one that is lowest at a charge of +2, by 0.35 and 1.05 eV in PBEsol. Its other charges were started only there, and on another site its levels may differ.", "In our tests on nine oxides of Zn, Cd or main-group metals, DD-RSH-CAM's gap was always wider than the measured one, by 0.7 eV on average. So this gap may be too wide, and levels may lie nearer one edge or both than is given.", "The remaining notes are on the crystal's structure and ground state.", "The gap in r²SCAN is typically 20 to 30% too narrow, by our tests."], "caution": "Some of these results are doubtful; see the notes after them.", "structure": {"cell": {"a": 7.314, "b": 10.228, "c": 7.479}, "sites": [["Ca", "4a", 0, 0, 0], ["Ca", "4c", 0.25, 0.25, 0.25], ["Sb", "4b", 0, 0, 0.5], ["Sb", "4d", 0.25, 0.25, 0.75], ["O", "4e", 0, 0.25, 0.8472], ["O", "8h", 0, 0.0938, 0.2713], ["O", "16j", 0.2086, 0.1182, 0.5634]], "relaxed_in": "r²SCAN", "starting_structure": "a calculated one from the Materials Project"}, "values": {"host_band_gap_eV": 5.43, "stable_charges": [2, 0], "further_charges_may_be_stable": true, "transition_levels": [{"charges": "+2/0", "above_valence_band_eV": 3.62, "below_conduction_band_eV": 1.82}]}, "ground_state": {"method": "r²SCAN", "program": "our DFT code", "energy_above_hull_meV_per_atom": 0, "magnetic_order": "none"}, "notes_on_the_results": {"notes": ["VASP then ran DD-RSH-CAM on three of the defect's structures and on the perfect cell, with the atoms held. Those are the states that were stable in r²SCAN or might become so, and the hybrid hasn't tested any other charge. The valence-band top is the perfect cell's highest level, moved by r²SCAN's step from its k-point to the true top, and the gap of 5.4 eV is DD-RSH-CAM's by our DFT code. These values leave out spin–orbit coupling, which hardly changes the ground state's gap. DD-RSH-CAM's share of exact exchange falls from 100% at short range to 27% at long range, which is the inverse of the crystal's electronic permittivity, and is half way between at 0.3 Å. Our DFT code then ran each of VASP's DD-RSH-CAM supercells again, with its own PAW files, starting from VASP's spins, and sought no other spin. The hybrid's energies and forces, the potentials for its size corrections and the perfect cell's levels are all our DFT code's. VASP's runs give only the shapes and heights of the defect's orbitals, which decide whether a state counts, and the atoms' shares of the spin.", "As the Fermi level rises through the gap, the defect's charge goes from +2 to 0. (+2/0) lies 3.62 eV above the valence-band top and 1.82 eV below the conduction-band bottom. It takes more than one electron at once, but there the charge +1 lies 0.06 eV higher, so near that a negative U isn't shown. No negative state was found to be stable in the gap.", "Counting from the valence-band top, the study from r²SCAN's energies, in HSE06's gap of 3.8 eV, has (+2/0) at 2.40 eV. That puts (+2/0) 1.38 eV below HSE06's conduction-band bottom.", "At a charge of +2, its nearest Sb (at first 1.96 Å away) moves about 0.3 Å outwards, and its nearest Ca (at first 2.24 Å away) moves about 0.1 Å outwards. At a charge of 0, its nearest Sb (at first 1.96 Å away) moves about 0.05 Å inwards, and its nearest Ca (at first 2.24 Å away) moves by under 0.05 Å on average.", "At a charge of 0, DD-RSH-CAM leaves a force of 1.3 eV/Å, net of any in the perfect cell, on an atom, so that state might gain up to some tenths of an eV by relaxing.", "No run was made at a negative charge, since the search stops where PBEsol shows no level of the defect's own for more electrons, so such a state isn't ruled out.", "The remaining notes are on the crystal's structure and ground state.", "Only estimates put some other structures of this formula higher, so one may still be lower. They rest partly on a stored DFT result in our DFT code's r²SCAN+rVV10, shifted by a fit to the scale of our DFT code's r²SCAN, and partly on structures that a learned potential relaxed, and DFT didn't."]}, "run_times": {"this_property": ["Our DFT code, r²SCAN DFPT permittivity and Born charges with their ground state (22 atoms, 45 k-points, further k-points of its own for the field's response): 19 s on 16 vCPUs (AMD EPYC).", "Our DFT code, RPA@r²SCAN dielectric matrix at one q-point with its ground state (22 atoms, 4 k-points, 1,167 empty bands, 150 eV screening cutoff): 28 s on 16 vCPUs (AMD EPYC).", "Our DFT code, DD-RSH-CAM single point (22 atoms, 45 k-points): 91 s on 16 vCPUs (AMD EPYC).", "Our DFT code, DD-RSH-CAM's screened stand-in single point with band energies (22 atoms, 45 k-points, bands at 2 k-points): 2.1 min on 16 vCPUs (AMD EPYC).", "Our DFT code, r²SCAN single point (22 atoms, 45 k-points): 6 s on 4 vCPUs (Intel Xeon 6975P-C).", "Our DFT code, HSE06 single point with band energies (22 atoms, 45 k-points, bands at 2 k-points): 1.9 min on 16 vCPUs (AMD EPYC).", "Our DFT code, r²SCAN single point with band energies (22 atoms, 4×4×4 k-mesh, bands at 4 k-points): 14 s on 4 vCPUs (Intel Xeon 6975P-C).", "Our DFT code, r²SCAN DFPT Γ-point phonons, permittivity and Born charges with their ground state (22 atoms, 45 k-points, further k-points of its own for the field's response): 55 s on 16 vCPUs (AMD EPYC).", "pydefect, finite-size charge corrections, 12 runs: 2 to 4 s each on 4 vCPUs, summing to 28 s.", "Our DFT code, DD-RSH-CAM single point of a supercell, 4 runs (1 k-point): from 4.2 min (87 atoms) to 9.2 min (87 atoms, spin-polarised) on 4 vCPUs (Intel Xeon), summing to 25 min.", "Its runs, timed or not, include those on the perfect crystal, and the semilocal search for the defect's structures."]}}